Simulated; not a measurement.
{"property": "migration barrier, by several methods", "host": "Si3N4", "host_structure": "β-phase", "defect": "interstitial S", "charge": -2, "unpaired_electrons": 0, "definition": "The highest point of the lowest path that was found on which the guest can travel without end in at least one direction, counted from the defect's lowest form (a form is a relaxed local minimum), at a fixed charge and spin. As for diffusion in equilibrium, the path needn't pass through that form, though a guest that starts there has to get out of it first. The guest may take a host atom's site while that atom stays beside it (within 3.3 Å for the lowest form, unless the path has a lower one, and about 4.3 Å on the way, or 0.3 Å more in the larger cell). It leaves out the energy to form the defect, and any trapping at others. That path is r²SCAN's, for travel along [0 0 1]. A rough first look in r²SCAN tried the charges +2, 0 and −2. This one was taken as the lowest of those over part of the gap. It needn't be the stable one at a given Fermi level.", "in_every_method": "The structures are r²SCAN's, in fixed supercells on the host's r²SCAN lattice, and the other methods' values are at those. A method shares the doubts of those that it builds on. There is no zero-point, thermal or spin–orbit term, and the two functionals have no added dispersion term. The values are for supercells with no spin polarisation, and a state with opposite moments on two parts of the defect can be lower. A charged cell has a uniform background, and no correction, which would nearly cancel in a barrier.", "check_against_measurements": "Only the two functionals were set against measurements of anything like this defect. The search can miss a lower form or path, which no later method would mend, and a measured barrier can include trapping or be along a harder direction.", "methods": [{"method": "r²SCAN", "program": "dft", "how": "Plane-wave PAW DFT, on the host's r²SCAN lattice, with the supercell fixed and all atoms free. Forms were relaxed from many starts and joined by climbing-image elastic bands, in r²SCAN at 420 eV, in 126 sites with one mean-value k-point. The search then went on from its low forms and hops in 280 sites with the Γ point. In all it took 94 relaxations and 64 bands in r²SCAN. r²SCAN's barrier is from single points on the deciding structures, at 520 eV with one mean-value k-point. Those runs were made earlier, and aren't among the times below.", "known_error": "It missed 10 loosely measured barriers of interstitials, most in nitrides, by 0.43 eV on average (at worst 1.15 too low).", "barrier_eV": 0.1}, {"method": "HSE06", "program": "dft", "how": "r²SCAN's value, plus the change from r²SCAN to HSE06 in self-consistent single points, in 126 sites at 520 eV with one mean-value k-point.", "known_error": "With its own structures it did about as well as r²SCAN on those.", "barrier_eV": 0.09}, {"method": "RPA+ on r²SCAN's orbitals", "program": "dft", "how": "r²SCAN's value, plus the change from r²SCAN to exact exchange with random-phase correlation and a local short-range correction, evaluated once on r²SCAN's orbitals. That is for the whole cell of 126 sites at 500 eV, without the cores' correlation, at the one k-point (½, ½, 0).", "known_error": "It wasn't checked on this sort of defect, and was no nearer than r²SCAN to other guests' measured barriers. Another k-point moved its change by up to 0.24 eV in a test with a small gap, and by 0.03 or less in four others.", "barrier_eV": 0.09, "each_run_with_its_scf": ["41.5 minutes on 32 vCPUs, with 25 GiB", "73.8 minutes on 32 vCPUs, with 24 GiB"]}, {"method": "RPA+ on HSE06's orbitals", "program": "dft", "how": "HSE06's value, plus the change from HSE06 to exact exchange with random-phase correlation and a local short-range correction, evaluated once on HSE06's orbitals. That is for the whole cell of 126 sites at 500 eV, without the cores' correlation, at the one k-point (½, ½, 0).", "known_error": "It wasn't checked on this sort of defect, and was no nearer than r²SCAN to other guests' measured barriers. Other k-points moved its change by up to 0.05 eV in five hops in Si and Ge.", "barrier_eV": 0.09, "each_run_with_its_scf": ["71.2 minutes on 32 vCPUs, with 32 GiB", "88.5 minutes on 32 vCPUs, with 32 GiB"]}, {"method": "CCSD(T) embedded in RPA+", "program": "dft", "how": "The value in RPA+ on HSE06's orbitals, plus the change when coupled cluster with singles, doubles and perturbative triples replaces it for 48 electrons on and around 1 S, 4 Si and 5 N, in the same cell and at the same k-point. It keeps about 8 to 11 virtual natural orbitals for each occupied one, with an MP2 correction for more. The rest of the crystal stays in RPA+.", "known_error": "It wasn't checked on this sort of defect, and was no nearer than r²SCAN to other guests' measured barriers. A larger region or more virtual orbitals moved it by up to 0.03 eV in five simple closed-shell hops.", "barrier_eV": 0.07, "each_run_with_its_scf_and_rpa": ["54.0 minutes on 32 vCPUs, with 40 GiB", "126.6 minutes on 32 vCPUs, with 38 GiB"]}], "warnings_in_those_runs": {"correlation_precision": "With these settings, the correlated method runs partly below double precision."}, "structures": {"about": "r²SCAN's places in the smaller cell, in Å, of the atoms near the change, at the minimum and then at the saddle, where like atoms are paired by nearness. The saddle needn't lie beside the minimum, so the arrows needn't show a single hop, and an atom's periodic image may be nearer to the guest than the place that is shown. A star marks CCSD(T)'s region.", "unit_cell_ang": [[7.605, 0.0, 0.0], [-3.803, 6.587, 0.0], [0.0, 0.0, 2.906]], "supercell_ang": [[0.0, 0.0, 8.717], [0.0, 13.173, 0.0], [-11.408, -6.587, 0.0]], "atoms": ["S* 0.00 0.00 0.00 → 0.05 -0.21 0.41", "Si* 2.21 -1.05 0.00 → 2.20 -1.08 0.02", "Si* -2.01 -1.39 0.00 → -2.04 -1.44 0.02", "Si* -0.19 2.44 0.00 → -0.19 2.62 0.02", "Si* 0.21 -2.74 1.46 → 0.20 -2.64 1.41", "N* 1.10 -2.44 0.00 → 1.18 -2.55 -0.06", "N* -2.66 0.27 0.00 → -2.61 0.24 0.00", "N* 1.56 2.17 0.00 → 1.49 2.13 0.00", "N* -1.41 -2.10 1.49 → -1.51 -2.22 1.51", "N* 2.52 -0.16 1.49 → 2.61 -0.17 1.50", "N -1.12 2.27 1.49 → -1.10 2.29 1.47", "N -1.12 2.27 -1.50 → -1.04 2.18 -1.45", "N -1.41 -2.10 -1.50 → -1.37 -2.06 -1.49", "N 2.52 -0.17 -1.50 → 2.44 -0.18 -1.48", "Si 2.27 1.55 1.46 → 2.25 1.53 1.46", "Si -2.48 1.19 1.46 → -2.44 1.17 1.45", "Si 0.21 -2.74 -1.46 → 0.23 -2.76 -1.48", "Si -2.48 1.19 -1.46 → -2.46 1.17 -1.45", "Si 2.27 1.55 -1.46 → 2.24 1.54 -1.46"]}, "run_times": ["r²SCAN single point, in the DFT code, 2 runs (127 atoms): 10 s each on 16 vCPUs (AMD EPYC).", "HSE06 single point, in the DFT code, 2 runs (127 atoms): 53 to 59 s each on 16 vCPUs (AMD EPYC).", "RPA+ single point, in the DFT code, 4 runs (127 atoms): 2,494 to 5,313 s each on 32 vCPUs (Intel Xeon).", "CCSD(T) within RPA+ single point on HSE06's orbitals, in the DFT code (127 atoms): 3,242 s on 32 vCPUs (AMD EPYC).", "CCSD(T) within RPA+ single point, in the DFT code (127 atoms): 7,599 s on 32 vCPUs (Intel Xeon)."]}